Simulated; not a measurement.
{"formula": "La2PtGe2", "space_group": "C2/m", "property": "orbital make-up of the electronic states", "method": {"name": "r²SCAN, with Löwdin's projections of the states", "program": "our DFT code", "known_error": "In our tests on 61 crystals, our DFT code and VASP agreed within 0.05 eV on a centre and 1 point on a share nine times in ten, but another choice of orbitals often changes a share by 10 to 60% of itself, and typically moves a centre by 0.1 eV, or by 0.3 for an early metal's d and 0.7 for a metal's p."}, "notes": ["Our DFT code projects the states on free atoms' orbitals, made orthogonal by Löwdin's method, and our own script averages over energy, so counts and shares are approximate.", "A shell's centre is the mean energy of the middle 80% of its filled states, over all its element's atoms, and its marks are the means around their 10% and 90% points. Its count includes its share of the bonds, so a formally empty shell has one too.", "Energies are from the Fermi level, and states are counted down to −12 eV, or −17 for La 5d, Ge 4s and Ge 4p. A shell may have gaps between its marks, so its centre is a mean and needn't be a level. Weight in a distant band can pull a mark far out, and the centre too.", "Densities of states are of both spins, and are converged to about 5%, except beside narrow peaks and in dips. Those at the Fermi level are averaged over about 0.1 eV, so beside a steep edge they take in its tail.", "The rest of the states lies in shells that aren't named, such as most elements' outer s, or in no orbital, as between the atoms. Most metals' empty p shells aren't projected on, so their neighbours' counts and shares take in part of that weight.", "The d shell of La is wide enough to take in part of the neighbours' states, so its weight in the filled states and at the Fermi level can be too high.", "The f shell of La is empty in the free atom, so its count is mixed in from other states, and its weight in the filled states and at the Fermi level depends much on the projection.", "These states are calculated without spin–orbit coupling, which would split Pt 5d."], "structure": {"cell": {"a": 11.245, "b": 4.415, "c": 11.267, "beta": 118.02}, "sites": [["La", "4i", 0.0971, 0, 0.3936], ["La", "4i", 0.2918, 0, 0.8576], ["Pt", "4i", 0.4475, 0, 0.1918], ["Ge", "4i", 0.0487, 0, 0.9202], ["Ge", "4i", 0.3853, 0, 0.3881]], "relaxed_in": "r²SCAN", "starting_structure": "a calculated one from the Alexandria database"}, "values": {"filled_shells": {"La 5d": {"electrons_per_atom": 2.0, "centre_eV": -2.54, "lower_mark_eV": -7.2, "upper_mark_eV": -0.5}, "La 4f": {"electrons_per_atom": 0.2, "centre_eV": -1.92, "lower_mark_eV": -4.9, "upper_mark_eV": -0.4}, "Pt 5d": {"electrons_per_atom": 8.9, "centre_eV": -3.69, "lower_mark_eV": -4.7, "upper_mark_eV": -2.2}, "Ge 4s": {"electrons_per_atom": 1.4, "centre_eV": -8.67, "lower_mark_eV": -10.1, "upper_mark_eV": -4.6}, "Ge 4p": {"electrons_per_atom": 2.9, "centre_eV": -2.6, "lower_mark_eV": -5.4, "upper_mark_eV": -0.8}}, "states_at_the_fermi_level_per_eV_per_atom": 0.38, "mean_states_per_eV_per_atom_in_ranges_from_the_fermi_level": {"−1.5 to 0 eV": 0.54, "−0.3 to 0 eV": 0.27, "0 to 0.3 eV": 0.73, "0 to 1.5 eV": 0.63}, "shares_at_the_fermi_level_percent": {"La 5d": 59, "Ge 4p": 17, "Pt 5d": 8, "La 4f": 6, "Ge 4s": 2, "the rest": 9}, "states_at_the_fermi_level_per_eV_per_atom_of_its_element": {"La 5d": 0.56, "La 4f": 0.055, "Pt 5d": 0.14, "Ge 4s": 0.015, "Ge 4p": 0.16}}, "ground_state": {"method": "r²SCAN", "program": "our DFT code", "energy_above_hull_meV_per_atom": 6, "magnetic_order": "none"}, "notes_on_the_results": {"notes": ["Within 1.5 eV of the Fermi level the density of states, per eV and atom and averaged over about 0.1 eV, is highest (0.97) at +0.35 eV. It stays above half of that from +0.03 to +0.72 eV. Within 1.5 eV of the Fermi level it is lowest (0.28) at −0.25 eV."]}, "run_times": {"this_property": ["Our DFT code, r²SCAN single point with density of states (10 atoms, 9×9×9 k-mesh, 16×16×16 k-mesh for the density of states): 2.4 min on 16 vCPUs (AMD EPYC)."]}}